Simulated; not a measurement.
{"material": "Pm-3m BaMoO₃(111) on P-3m1 PtSe₂(0001)", "family": "joints between two conductors", "design": {"substrate": "PtSe2", "film": "BaMoO3", "fit": 1}, "method": "One abrupt interface between two stoichiometric slabs in vacuum, at 0 K, with the film strained to the substrate. Indices are on the axes of each space group's standard setting. Each crystal was relaxed beforehand in r²SCAN+rVV10 in VASP. The learned potential PET-MAD ranked its faces and endings, and with D3 chose the arrangement, and but for magnetic metals and some other magnets set the film's thinning and inner displacements and each slab's far face, which DFT holds as they are. r²SCAN+rVV10 in our DFT code (PAW, 480 eV, dipole correction) relaxed up to 6 Å on each side of the interface, and the same atoms of each slab alone, for up to three pairs of endings. The values are those of the pair with the highest work of separation less the cost of its two cuts, which is the potential's less what the bare slabs gain in DFT.", "check_against_measurements": {"summary": "The works were compared with published values for 30 pairs. The 6 pairs of solid elements, whose values rest on estimated surface energies, were 0.27 J/m² off (root mean square), but the 24 of a metal on a carbide, nitride or boride, mostly measured as liquid drops and then raised by 28% (the median by which the solid metals' calculated surface energies exceed their liquids' measured surface tensions), were 1.3 J/m² too high on average, and their differences hardly beat predicting none (1.15 against 1.26 J/m²). The work functions of 41 faces, nearly all of elements, were 0.31 eV off, and 0.11 eV too low on average. Works between other compounds, and the distance, are unchecked. About a fifth of the library was added after this comparison: most of its magnets, ordered alloys and semimetals, every crystal of over 24 atoms, and those with Pr, Nd or a noble gas.", "properties": {"work of separation": {"bar": "missed, with an error in a change of 1.18 J/m², against a bar of 0.45 and 1.44 for predicting no change", "least_change_taken_as_resolved": "1.45 J/m²"}, "contact potential": {"bar": "missed, with an error in a change of 0.41 eV, against a bar of 0.30 and 0.82 for predicting no change", "least_change_taken_as_resolved": "0.45 eV"}}}, "warnings": ["Nothing tests how far the two crystals would react in time, or whether this interface could be grown. Other faces, endings or oxygen contents can give very different values."], "caution": "Some of these results are doubtful; see the notes after them.", "substrate": {"formula": "PtSe2", "space_group": "P-3m1", "lattice_lengths_A": [3.73, 3.73, 5.346], "face": "(0001)", "cells_in_the_ending": 1, "outer_planes_before_relaxing": "Se, Pt at 1.3 Å, Se at 2.6 Å", "on_the_relaxed_bare_face": "each element's outermost atom lies at a depth of 0.0 Å for Se and 1.3 Å for Pt", "bare_work_function_eV": 4.95}, "film": {"formula": "BaMoO3", "space_group": "Pm-3m", "lattice_lengths_A": [4.03, 4.03, 4.03], "face": "(111)", "cells_in_the_ending": 1, "outer_planes_before_relaxing": "Mo, BaO₃ at 1.2 Å, Mo at 2.3 Å", "on_the_relaxed_bare_face": "each element's outermost atom lies at a depth of 0.0 Å for Mo, 0.6 Å for O and 0.9 Å for Ba", "note": "The lattice lengths are the unstrained crystal's, and the bare levels the strained film's.", "bare_work_function_eV": 4.0}, "fit": "3 cells of BaMoO₃(111) on 7 of PtSe₂(0001), with [11-2] along [5-4-10], in 84.4 Å² and 138 atoms; the film is strained by +0.0% and +0.0% in the plane and +0.1% along its normal", "values": {"work_of_separation_J_per_m2": 1.68, "shortest_distance_across_A": 2.34, "contact_potential_eV": -0.95}, "standard_errors": {"contact_potential_eV": 0.17}, "definitions": {"work_of_separation_J_per_m2": "The energy to part the interface into two relaxed slabs, with the film still strained.", "shortest_distance_across_A": "The shortest distance between an atom of the substrate and one of the film.", "contact_potential_eV": "The film's work function less the substrate's, on the bare faces that join.", "standard_errors": "Rough allowances for tied endings, a field in a slab, charge in r²SCAN's bands or a semimetal's gap on the k-mesh. They aren't statistical, and leave out the method's own error."}, "search": ["the learned potential PET-MAD, with D3's dispersion, relaxed 32 placings of 2 pairs of endings, and has a work of separation of 1.76 J/m² for this one", "PtSe₂ ends, before relaxing and in one cell of its face, in Se, Pt at 1.3 Å, Se at 2.6 Å", "BaMoO₃ ends, before relaxing and in one cell of its face, in Mo, BaO₃ at 1.2 Å, Mo at 2.3 Å"], "other_endings": ["in the same DFT with BaMoO₃ ending in BaO₃, Mo at 1.2 Å, BaO₃ at 2.3 Å, which ranks 1.15 J/m² behind: contact potential −2.79 eV and work of separation 0.53 J/m², with a bare work function of 2.15 eV for BaMoO₃ and Ba–Se nearest across (its joined cell's furthest atom, of Ba, moved 0.36 Å)"], "bonding": "shortest distance across 2.34 Å (Mo–Se, the film's atom first); contacts within 1.17 times their covalent radii and 0.7 Å of both atoms' shortest: Mo–Se 8.3 per nm² at 2.34–2.73 Å, Mo–Pt 1.2 per nm² at 3.04 Å, Ba–Se 3.6 per nm² at 3.27–3.28 Å", "structure": {"cell_A": [[-1.865, 9.692, 0.0], [-7.461, -6.461, 0.0], [0.0, 0.0, 38.4]], "symbols": "Se Pt Se Se Pt Se Se Pt Se Se Pt Se Se Pt Se Se Pt Se Se Pt Se Se Pt Se Se Pt Se Se Pt Se Se Pt Se Se Pt Se Se Pt Se Se Pt Se Se Pt Se Se Pt Se Se Pt Se Se Pt Se Se Pt Se Se Pt Se Se Pt Se Ba O O O Mo Ba O O O Mo Ba O O O Mo Ba O O O Mo Ba O O O Mo Ba O O O Mo Ba O O O Mo Ba O O O Mo Ba O O O Mo Ba O O O Mo Ba O O O Mo Ba O O O Mo Ba O O O Mo Ba O O O Mo Ba O O O Mo", "substrate_atoms": 63, "positions_from_the_learned_potential_A": [[-3.72, -2.15, 6.55], [-5.59, -3.23, 7.85], [-5.59, -1.08, 9.14], [-3.73, -2.15, 11.84], [-5.6, -3.23, 13.14], [-5.6, -1.08, 14.44], [-3.68, -2.13, 16.98], [-5.56, -3.18, 18.27], [-5.61, -0.89, 19.65], [-5.59, 1.08, 6.55], [-7.46, -0.0, 7.85], [-7.46, 2.15, 9.14], [-5.6, 1.08, 11.84], [-7.46, -0.0, 13.14], [-7.46, 2.15, 14.44], [-5.59, 1.08, 16.88], [-7.48, 0.01, 18.26], [-7.3, 2.07, 19.65], [-1.86, 1.08, 6.55], [-3.72, -0.0, 7.85], [-3.73, 2.15, 9.14], [-1.87, 1.08, 11.84], [-3.73, -0.0, 13.14], [-3.73, 2.15, 14.44], [-1.87, 1.03, 16.99], [-3.73, -0.02, 18.26], [-3.88, 2.05, 19.65], [-3.72, 4.31, 6.55], [-5.59, 3.23, 7.85], [-5.59, 5.38, 9.14], [-3.73, 4.31, 11.84], [-5.6, 3.23, 13.14], [-5.6, 5.38, 14.44], [-3.77, 4.34, 16.98], [-5.58, 3.24, 18.26], [-5.59, 5.47, 19.73], [-7.46, 4.31, 6.55], [-9.32, 3.23, 7.85], [-7.46, -4.31, 9.14], [-7.46, 4.31, 11.84], [0.0, 0.0, 13.14], [-7.46, -4.31, 14.44], [-7.42, 4.31, 16.99], [-9.3, 3.17, 18.27], [-7.46, -4.31, 19.46], [-7.46, -2.15, 6.55], [-1.86, 3.23, 7.85], [-1.86, 5.38, 9.14], [-7.46, -2.15, 11.84], [-1.87, 3.23, 13.14], [-1.87, 5.38, 14.44], [-7.49, -2.12, 16.99], [-1.93, 3.23, 18.27], [-1.95, 5.35, 19.74], [-1.86, 7.54, 6.55], [-3.72, 6.46, 7.85], [-1.86, -1.08, 9.14], [-1.87, 7.54, 11.84], [-3.73, 6.46, 13.14], [-1.87, -1.08, 14.44], [-1.88, 7.48, 16.98], [-3.73, 6.46, 18.31], [-1.8, -1.14, 19.74], [-5.6, 1.07, 31.85], [-1.82, 4.35, 31.7], [-4.74, 3.79, 31.7], [-2.8, 1.54, 31.71], [-6.23, 4.3, 30.83], [-3.12, 3.23, 29.59], [-6.84, 0.01, 29.49], [-4.06, 0.54, 29.49], [-5.91, 2.67, 29.49], [-5.6, 1.07, 28.33], [-6.23, 4.3, 27.2], [-4.36, 2.15, 27.2], [-7.16, 1.61, 27.2], [-3.43, 4.84, 27.2], [-3.11, 3.22, 26.03], [-5.61, 1.07, 24.9], [-1.85, 4.3, 24.85], [-4.65, 3.75, 24.88], [-2.8, 1.61, 24.84], [-6.17, 4.27, 23.65], [-3.14, 3.32, 22.53], [-6.88, 0.04, 22.57], [-4.07, 0.48, 22.57], [-5.85, 2.7, 22.57], [-5.6, 1.07, 21.49], [-7.47, -4.31, 31.85], [-3.68, -1.04, 31.7], [-6.61, -1.59, 31.7], [-4.66, -3.85, 31.71], [-8.09, -1.08, 30.83], [-4.98, -2.16, 29.59], [-1.24, 1.09, 29.49], [-5.93, -4.85, 29.49], [-7.77, -2.71, 29.49], [-7.47, -4.31, 28.33], [-8.09, -1.08, 27.2], [-6.22, -3.24, 27.2], [-1.56, 2.69, 27.2], [-5.29, -0.54, 27.2], [-4.99, -2.16, 26.03], [-7.47, -4.31, 24.99], [-3.76, -1.09, 24.89], [-6.53, -1.62, 24.84], [-4.68, -3.79, 24.85], [-8.09, -1.02, 23.65], [-4.89, -2.19, 22.53], [-1.31, 1.02, 22.5], [-5.85, -4.88, 22.49], [-7.78, -2.63, 22.49], [-7.47, -4.32, 21.78], [-3.74, 6.46, 31.85], [-7.41, 3.27, 31.7], [-1.01, -0.51, 31.7], [-8.39, 0.46, 31.71], [-2.5, -0.0, 30.83], [-8.71, 2.15, 29.59], [-4.97, 5.39, 29.49], [-2.2, 5.92, 29.49], [-2.18, -1.64, 29.49], [-3.74, 6.46, 28.33], [-2.49, -0.0, 27.2], [-2.49, 7.53, 27.2], [-3.43, -2.69, 27.2], [-7.16, -5.93, 27.2], [-8.71, 2.15, 26.03], [-3.74, 6.45, 24.87], [-7.47, 3.22, 24.84], [-0.95, -0.53, 24.85], [-8.39, 0.56, 24.88], [-2.55, -0.04, 23.66], [-8.78, 2.08, 22.53], [-4.88, 5.37, 22.63], [-2.22, 6.01, 22.63], [-2.24, -1.7, 22.63], [-3.74, 6.46, 21.29]], "relaxed_positions_A": [[-3.72, -2.15, 6.55], [-5.59, -3.23, 7.85], [-5.59, -1.08, 9.14], [-3.73, -2.15, 11.84], [-5.6, -3.23, 13.14], [-5.6, -1.08, 14.44], [-3.69, -2.14, 16.96], [-5.57, -3.2, 18.23], [-5.63, -0.91, 19.63], [-5.59, 1.08, 6.55], [-7.46, -0.0, 7.85], [-7.46, 2.15, 9.14], [-5.6, 1.08, 11.84], [-7.46, 0.0, 13.14], [-7.46, 2.15, 14.44], [-5.59, 1.07, 16.87], [-7.48, 0.0, 18.22], [-7.29, 2.06, 19.63], [-1.86, 1.08, 6.55], [-3.72, -0.0, 7.85], [-3.73, 2.15, 9.14], [-1.87, 1.08, 11.84], [-3.73, 0.0, 13.14], [-3.73, 2.15, 14.44], [-1.88, 1.02, 16.97], [-3.74, -0.03, 18.24], [-3.89, 2.04, 19.64], [-3.72, 4.31, 6.55], [-5.59, 3.23, 7.85], [-5.59, 5.38, 9.14], [-3.73, 4.31, 11.84], [-5.6, 3.23, 13.14], [-5.6, 5.38, 14.44], [-3.77, 4.33, 16.97], [-5.58, 3.23, 18.23], [-5.6, 5.5, 19.75], [-7.46, 4.31, 6.55], [-9.32, 3.23, 7.85], [-7.46, -4.31, 9.14], [-7.46, 4.31, 11.84], [0.0, 0.0, 13.14], [-7.46, -4.31, 14.44], [-7.42, 4.31, 16.96], [-9.31, 3.17, 18.23], [-7.46, -4.32, 19.44], [-7.46, -2.15, 6.55], [-1.86, 3.23, 7.85], [-1.86, 5.38, 9.14], [-7.46, -2.15, 11.84], [-1.87, 3.23, 13.14], [-1.87, 5.38, 14.44], [-7.51, -2.14, 16.97], [-1.93, 3.23, 18.24], [-2.0, 5.33, 19.77], [-1.86, 7.54, 6.55], [-3.72, 6.46, 7.85], [-1.86, -1.08, 9.14], [-1.87, 7.54, 11.84], [-3.73, 6.46, 13.14], [-1.87, -1.08, 14.44], [-1.88, 7.48, 16.97], [-3.74, 6.46, 18.27], [-1.78, -1.14, 19.75], [-5.6, 1.08, 31.86], [-1.82, 4.35, 31.71], [-4.74, 3.8, 31.71], [-2.79, 1.54, 31.72], [-6.23, 4.31, 30.84], [-3.12, 3.23, 29.6], [-6.83, 0.01, 29.5], [-4.06, 0.54, 29.5], [-5.91, 2.67, 29.5], [-5.6, 1.08, 28.34], [-6.22, 4.31, 27.21], [-4.36, 2.15, 27.21], [-7.16, 1.62, 27.21], [-3.43, 4.84, 27.21], [-3.11, 3.22, 26.07], [-5.6, 1.07, 24.9], [-1.86, 4.3, 24.87], [-4.66, 3.74, 24.9], [-2.8, 1.61, 24.87], [-6.17, 4.28, 23.67], [-3.13, 3.31, 22.55], [-6.88, 0.04, 22.57], [-4.07, 0.48, 22.58], [-5.85, 2.7, 22.57], [-5.61, 1.08, 21.51], [-7.47, -4.31, 31.86], [-3.68, -1.04, 31.71], [-6.6, -1.59, 31.71], [-4.66, -3.84, 31.72], [-8.09, -1.08, 30.84], [-4.98, -2.16, 29.6], [-1.24, 1.09, 29.5], [-5.93, -4.84, 29.5], [-7.77, -2.71, 29.5], [-7.47, -4.31, 28.34], [-8.09, -1.08, 27.21], [-6.22, -3.23, 27.21], [-1.56, 2.69, 27.21], [-5.29, -0.54, 27.21], [-4.99, -2.16, 26.07], [-7.46, -4.31, 24.99], [-3.76, -1.08, 24.9], [-6.53, -1.62, 24.86], [-4.67, -3.78, 24.87], [-8.1, -1.02, 23.67], [-4.89, -2.18, 22.55], [-1.31, 1.04, 22.55], [-5.84, -4.87, 22.54], [-7.81, -2.62, 22.54], [-7.46, -4.3, 21.79], [-3.74, 6.46, 31.86], [-7.41, 3.27, 31.71], [-1.01, -0.51, 31.71], [-8.39, 0.46, 31.72], [-2.5, -0.0, 30.84], [-8.71, 2.15, 29.6], [-4.97, 5.4, 29.5], [-2.2, 5.92, 29.5], [-2.18, -1.64, 29.5], [-3.74, 6.46, 28.34], [-2.49, -0.0, 27.21], [-2.49, 7.53, 27.21], [-3.43, -2.69, 27.21], [-7.16, -5.93, 27.21], [-8.71, 2.16, 26.07], [-3.74, 6.46, 24.88], [-7.47, 3.22, 24.86], [-0.94, -0.53, 24.87], [-8.39, 0.56, 24.9], [-2.54, -0.04, 23.67], [-8.78, 2.09, 22.55], [-4.87, 5.34, 22.64], [-2.21, 6.03, 22.67], [-2.26, -1.69, 22.65], [-3.75, 6.45, 21.31]], "largest_force_eV_per_A": 0.057}, "notes_on_the_results": {"warnings": ["PtSe₂ has few states at its Fermi level, which its faces, strain or doping can therefore move, and it's calculated without spin–orbit coupling. On this k-mesh its slab shows a gap of 0.35 eV, within which that level is unsure, and the standard errors allow half of it.", "The calculated cell of PtSe₂ differs in shape from its measured one by over 5%, so the fit and the strains may not be the real crystal's."]}, "run_times": ["structure search with the learned potential PET-MAD and D3 (138 atoms): 323 s on 16 vCPUs (AMD EPYC).", "r²SCAN+rVV10 relaxation of a slab in our DFT code, 5 runs (63 to 138 atoms): 41 to 532 s each on 16 vCPUs (Intel Xeon).", "r²SCAN+rVV10 single point of a slab in our DFT code, 2 runs (138 atoms): 629 to 692 s each on 60 vCPUs (Intel Xeon).", "r²SCAN+rVV10 single point of a slab in our DFT code, 3 runs (63 to 75 atoms): 277 to 300 s each on 16 vCPUs (Intel Xeon)."]}